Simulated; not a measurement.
{"formula": "K3CoO2", "space_group": "Pnma", "property": "band gap and magnetic moments under pressure", "method": {"name": "r²SCAN, from cells of slightly less and more volume with the shape and atoms relaxed, at 0 K", "program": "dft", "known_error": "In our tests of r²SCAN on nine mostly stiff crystals without moments, the gap's dE/d ln V was on average 1.0 eV from the measured one and its dE/dP 7 meV per GPa, though a soft crystal's error per GPa can be many times that, and those tests say nothing of a magnet's slopes."}, "notes": ["The remaining notes are on the crystal's structure and ground state.", "r²SCAN can choose the wrong magnetic order, or give one to a crystal that really has none."], "caution": "The crystal's structure or ground state is in some doubt; see the notes after the results.", "structure": {"cell": {"a": 11.833, "b": 7.258, "c": 5.971}, "sites": [["K", "4c", 0.0964, 0.25, 0.2206], ["K", "8d", 0.1385, 0.0002, 0.6692], ["Co", "4c", 0.3815, 0.25, 0.6808], ["O", "4c", 0.2826, 0.25, 0.463], ["O", "4c", 0.4732, 0.25, 0.9096]], "relaxed_in": "r²SCAN", "starting_structure": "a calculated one from the Materials Project"}, "values": {"gap_slope_with_pressure_meV_per_GPa": 71.7, "gap_slope_with_log_volume_eV": -2.1, "least_direct_gap_slope_with_log_volume_eV": -2.11, "log_moment_slope_with_log_volume": 0.06, "hydrostatic_bulk_modulus_GPa": 29.2}, "ground_state": {"method": "r²SCAN", "program": "dft", "energy_above_hull_meV_per_atom": 0, "band_gap_eV": 1.56, "magnetic_order": "antiferromagnetic"}, "notes_on_the_results": {"notes": ["With 2% less and more volume (steps of 0.02 in ln V), and the shape and atoms relaxed, in the same magnetic order, the pressure changes by +0.61 and −0.56 GPa, which is a bulk modulus of 29.2 GPa. Each 1% of volume changes a by 0.24%, b by 0.42% and c by 0.34%.", "The r²SCAN gap changes by +42 meV when squeezed and by −42 meV when stretched, so dE/d ln V is −2.10 eV and dE/dP is 71.7 meV per GPa.", "The least direct gap changes by +42 meV when squeezed and by −42 meV when stretched, so its dE/d ln V is −2.11 eV and its dE/dP is 72.2 meV per GPa.", "The integral of the spin density's size, which is 0.40 μB per atom, changes by −0.12% when squeezed and by +0.12% when stretched, so d ln m/d ln V is 0.06.", "The remaining notes are on the crystal's structure and ground state.", "Without a U, the gap in r²SCAN of a compound with moments on an open d shell can be several times too narrow."]}, "run_times": {"this_property": ["r²SCAN relaxation in a fixed cell, 6 runs (24 atoms, 80 k-points, spin-polarised): from 60 s (2 steps) to 1.7 min (4 steps) on 16 vCPUs (AMD EPYC), summing to 8.0 min.", "r²SCAN single point with band energies, 3 runs (24 atoms, 80 k-points, spin-polarised): from 47 s (bands at 32 k-points) to 57 s (bands at 37 k-points) on 16 vCPUs (AMD EPYC), summing to 2.7 min.", "Together these used 2.8 vCPU-hours."]}}